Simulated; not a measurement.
{"series": "On HfF₄(-111), one Hf atom takes 3 of an anionic ligand in exchange for the surface's halide", "what_changes": "the ligand", "about": "These values are gathered from the members' own records, and the series may have further members that aren't given here. A pair of members is compared in the methods that have both. The methods disagree on it if two put it in opposite orders, each by more than any stated margin, and it's otherwise too close to tell if one is within that margin. Signs are counted likewise. A percentage is null where the mean size is within the margin. Agreement between methods doesn't show that they're right.", "quantities": [{"quantity": "the energy to take up the last ligand from its acid, in eV", "methods_and_checks": ["A model of a step in thermal atomic layer etching. Materials and reagents are varied systematically, so this pair needn't be a known or workable etch. Each value is the energy of its equation's right side less the left, so a large positive one is a very unfavourable step. What isn't in square brackets is a gas. Each gas is the one written molecule, though some would condense or form dimers, as those of Al and Ga do strongly. Plane-wave PAW DFT, with no zero-point terms. Learned potentials proposed the structures, r²SCAN+rVV10 converged them, and any other method is a single point on those. RPBE has no dispersion term, so can put a state that dispersion binds, as it does a large adsorbed molecule, far too high. This sort missed our check against the temperatures at which chlorosilanes and TiCl₄ begin to etch fluoride powders, which tests only an order. Over 17 cases, the energy of an atom's whole removal from one flat face in r²SCAN+rVV10 put 28 of 38 like pairs (74%) in the measured order, where the mark was 75% and chance gives 50%. Those cases rest on seven slabs, and no other ligand or sort of surface was tested. With two or more ligands on the atom, one search alone can miss a far lower form. "], "members": [{"member": "CH₃", "note": "[Hf with 2 CH₃] + CH₄ → [Hf with 3 CH₃] + HF. With 2 CH₃, a form with a ligand on a neighbouring atom may lie lower. With 3 CH₃, a form with a ligand on a neighbouring atom may lie lower. This slab ends otherwise than ZrF₄'s of the same face, with two terminal F on the site for one, so their difference isn't the element's.", "r²SCAN+rVV10": 2.97, "HSE06-D3(BJ)": 2.82, "rev-vdW-DF2": 2.89, "RPBE": 3.11, "ωB97M-V": 2.96}, {"member": "Cl", "note": "[Hf with 2 Cl] + HCl → [Hf with 3 Cl] + HF. By a learned potential, the surface with 3 Cl on its Hf atom and 3 F fewer is metastable by about 0.3 eV. This slab ends otherwise than ZrF₄'s of the same face, with two terminal F on the site for one, so their difference isn't the element's.", "r²SCAN+rVV10": 0.53, "HSE06-D3(BJ)": 0.41, "rev-vdW-DF2": 0.51, "RPBE": 0.65, "ωB97M-V": 0.55}, {"member": "C₂H₅", "note": "[Hf with 2 C₂H₅] + C₂H₆ → [Hf with 3 C₂H₅] + HF. With 2 C₂H₅, a form with a ligand on a neighbouring atom may lie lower. With 3 C₂H₅, a form with a ligand on a neighbouring atom may lie lower. This slab ends otherwise than ZrF₄'s of the same face, with two terminal F on the site for one, so their difference isn't the element's.", "r²SCAN+rVV10": 3.01, "HSE06-D3(BJ)": 2.83, "rev-vdW-DF2": 2.89, "RPBE": 3.12, "ωB97M-V": 3.0}, {"member": "H", "note": "[Hf with 2 H] + H₂ → [Hf with 3 H] + HF. With 2 H, a form with a ligand on a neighbouring atom may lie lower. With 2 H, 1 H lies under the surface, and no way there was calculated. So that state's energy isn't that of binding on top. With 3 H, a form with a ligand on a neighbouring atom may lie lower. With 3 H, 1 H lies under the surface, and no way there was calculated. So that state's energy isn't that of binding on top. This slab ends otherwise than ZrF₄'s of the same face, with two terminal F on the site for one, so their difference isn't the element's.", "r²SCAN+rVV10": 2.08, "HSE06-D3(BJ)": 1.79, "rev-vdW-DF2": 1.92, "RPBE": 1.66, "ωB97M-V": 1.99}, {"member": "Me₂amd", "note": "[Hf with 2 Me₂amd] + H(Me₂amd) → [Hf with 3 Me₂amd] + HF. Me₂amd is N,N'-dimethylacetamidinate. By a learned potential, the surface with 3 Me₂amd on its Hf atom and 3 F fewer is metastable by about 1.7 eV. This slab ends otherwise than ZrF₄'s of the same face, with two terminal F on the site for one, so their difference isn't the element's.", "r²SCAN+rVV10": 1.27, "HSE06-D3(BJ)": 1.25, "rev-vdW-DF2": 1.24, "RPBE": 2.33, "ωB97M-V": 1.23}, {"member": "NMe₂", "note": "[Hf with 2 NMe₂] + HNMe₂ → [Hf with 3 NMe₂] + HF. NMe₂ is dimethylamide. By a learned potential, the surface with 3 NMe₂ on its Hf atom and 3 F fewer is metastable by about 0.6 eV. This slab ends otherwise than ZrF₄'s of the same face, with two terminal F on the site for one, so their difference isn't the element's.", "r²SCAN+rVV10": 1.12, "HSE06-D3(BJ)": 1.13, "rev-vdW-DF2": 1.15, "RPBE": 2.08, "ωB97M-V": 1.08}, {"member": "OCH₃", "note": "[Hf with 2 OCH₃] + CH₃OH → [Hf with 3 OCH₃] + HF. This slab ends otherwise than ZrF₄'s of the same face, with two terminal F on the site for one, so their difference isn't the element's.", "r²SCAN+rVV10": 0.29, "HSE06-D3(BJ)": 0.23, "rev-vdW-DF2": 0.26, "RPBE": 0.45, "ωB97M-V": 0.27}, {"member": "acac", "note": "[Hf with 2 acac] + Hacac → [Hf with 3 acac] + HF. acac is acetylacetonate. By a learned potential, the surface with 3 acac on its Hf atom and 3 F fewer is metastable by about 0.6 eV. This slab ends otherwise than ZrF₄'s of the same face, with two terminal F on the site for one, so their difference isn't the element's.", "r²SCAN+rVV10": 0.23, "HSE06-D3(BJ)": 0.42, "rev-vdW-DF2": 0.52, "RPBE": 2.31, "ωB97M-V": 0.16}, {"member": "hfac", "note": "[Hf with 2 hfac] + Hhfac → [Hf with 3 hfac] + HF. hfac is hexafluoroacetylacetonate. By a learned potential, the surface with 3 hfac on its Hf atom and 3 F fewer is metastable by about 0.5 eV. This slab ends otherwise than ZrF₄'s of the same face, with two terminal F on the site for one, so their difference isn't the element's.", "r²SCAN+rVV10": 0.09, "HSE06-D3(BJ)": 0.58, "rev-vdW-DF2": 0.58, "ωB97M-V": 0.1}]}, {"quantity": "the energy for the atom to leave with its ligands, in eV", "methods_and_checks": ["A model of a step in thermal atomic layer etching. Materials and reagents are varied systematically, so this pair needn't be a known or workable etch. Each value is the energy of its equation's right side less the left, so a large positive one is a very unfavourable step. What isn't in square brackets is a gas. Each gas is the one written molecule, though some would condense or form dimers, as those of Al and Ga do strongly. Plane-wave PAW DFT, with no zero-point terms. Learned potentials proposed the structures, r²SCAN+rVV10 converged them, and any other method is a single point on those. RPBE has no dispersion term, so can put a state that dispersion binds, as it does a large adsorbed molecule, far too high. This sort missed our check against the temperatures at which chlorosilanes and TiCl₄ begin to etch fluoride powders, which tests only an order. Over 17 cases, the energy of an atom's whole removal from one flat face in r²SCAN+rVV10 put 28 of 38 like pairs (74%) in the measured order, where the mark was 75% and chance gives 50%. Those cases rest on seven slabs, and no other ligand or sort of surface was tested. With two or more ligands on the atom, one search alone can miss a far lower form. "], "members": [{"member": "CH₃", "note": "[Hf with 3 CH₃] → [vacancy] + HfF(CH₃)₃. With 3 CH₃, a form with a ligand on a neighbouring atom may lie lower. This slab ends otherwise than ZrF₄'s of the same face, with two terminal F on the site for one, so their difference isn't the element's.", "r²SCAN+rVV10": 2.31, "HSE06-D3(BJ)": 2.23, "rev-vdW-DF2": 1.73, "ωB97M-V": 2.3}, {"member": "Cl", "note": "[Hf with 3 Cl] → [vacancy] + HfFCl₃. By a learned potential, the surface with 3 Cl on its Hf atom and 3 F fewer is metastable by about 0.3 eV. This slab ends otherwise than ZrF₄'s of the same face, with two terminal F on the site for one, so their difference isn't the element's.", "r²SCAN+rVV10": 2.55, "HSE06-D3(BJ)": 2.51, "rev-vdW-DF2": 2.0, "RPBE": 0.53, "ωB97M-V": 2.54}, {"member": "C₂H₅", "note": "[Hf with 3 C₂H₅] → [vacancy] + HfF(C₂H₅)₃. With 3 C₂H₅, a form with a ligand on a neighbouring atom may lie lower. This slab ends otherwise than ZrF₄'s of the same face, with two terminal F on the site for one, so their difference isn't the element's.", "r²SCAN+rVV10": 2.61, "HSE06-D3(BJ)": 2.55, "rev-vdW-DF2": 2.0, "RPBE": 0.12, "ωB97M-V": 2.61}, {"member": "H", "note": "[Hf with 3 H] → [vacancy] + HfH₃F. With 3 H, a form with a ligand on a neighbouring atom may lie lower. With 3 H, 1 H lies under the surface, and no way there was calculated. So that state's energy isn't that of binding on top. This slab ends otherwise than ZrF₄'s of the same face, with two terminal F on the site for one, so their difference isn't the element's.", "r²SCAN+rVV10": 3.6, "HSE06-D3(BJ)": 3.57, "rev-vdW-DF2": 3.22, "RPBE": 2.26, "ωB97M-V": 3.36}, {"member": "Me₂amd", "note": "[Hf with 3 Me₂amd] → [vacancy] + HfF(Me₂amd)₃. By a learned potential, the surface with 3 Me₂amd on its Hf atom and 3 F fewer is metastable by about 1.7 eV. This slab ends otherwise than ZrF₄'s of the same face, with two terminal F on the site for one, so their difference isn't the element's.", "r²SCAN+rVV10": 3.54, "HSE06-D3(BJ)": 3.38, "rev-vdW-DF2": 2.8, "RPBE": -0.34, "ωB97M-V": 3.55}, {"member": "NMe₂", "note": "[Hf with 3 NMe₂] → [vacancy] + HfF(NMe₂)₃. By a learned potential, the surface with 3 NMe₂ on its Hf atom and 3 F fewer is metastable by about 0.6 eV. This slab ends otherwise than ZrF₄'s of the same face, with two terminal F on the site for one, so their difference isn't the element's.", "r²SCAN+rVV10": 3.61, "HSE06-D3(BJ)": 3.4, "rev-vdW-DF2": 2.86, "RPBE": 0.32, "ωB97M-V": 3.65}, {"member": "OCH₃", "note": "[Hf with 3 OCH₃] → [vacancy] + HfF(OCH₃)₃. This slab ends otherwise than ZrF₄'s of the same face, with two terminal F on the site for one, so their difference isn't the element's.", "r²SCAN+rVV10": 3.7, "HSE06-D3(BJ)": 3.52, "rev-vdW-DF2": 3.07, "RPBE": 1.3, "ωB97M-V": 3.65}, {"member": "acac", "note": "[Hf with 3 acac] → [vacancy] + HfF(acac)₃. By a learned potential, the surface with 3 acac on its Hf atom and 3 F fewer is metastable by about 0.6 eV. This slab ends otherwise than ZrF₄'s of the same face, with two terminal F on the site for one, so their difference isn't the element's.", "r²SCAN+rVV10": 3.75, "HSE06-D3(BJ)": 3.5, "rev-vdW-DF2": 2.82, "RPBE": -0.82, "ωB97M-V": 3.75}, {"member": "hfac", "note": "[Hf with 3 hfac] → [vacancy] + HfF(hfac)₃. By a learned potential, the surface with 3 hfac on its Hf atom and 3 F fewer is metastable by about 0.5 eV. This slab ends otherwise than ZrF₄'s of the same face, with two terminal F on the site for one, so their difference isn't the element's.", "r²SCAN+rVV10": 3.28, "HSE06-D3(BJ)": 2.55, "rev-vdW-DF2": 2.03, "ωB97M-V": 3.2}]}, {"quantity": "the energy of the whole removal from this site, in eV", "methods_and_checks": ["A model of a step in thermal atomic layer etching. Materials and reagents are varied systematically, so this pair needn't be a known or workable etch. Each value is the energy of its equation's right side less the left, so a large positive one is a very unfavourable step. What isn't in square brackets is a gas. Each gas is the one written molecule, though some would condense or form dimers, as those of Al and Ga do strongly. Plane-wave PAW DFT, with no zero-point terms. Learned potentials proposed the structures, r²SCAN+rVV10 converged them, and any other method is a single point on those. RPBE has no dispersion term, so can put a state that dispersion binds, as it does a large adsorbed molecule, far too high. This sort missed our check against the temperatures at which chlorosilanes and TiCl₄ begin to etch fluoride powders, which tests only an order. Over 17 cases, the energy of an atom's whole removal from one flat face in r²SCAN+rVV10 put 28 of 38 like pairs (74%) in the measured order, where the mark was 75% and chance gives 50%. Those cases rest on seven slabs, and no other ligand or sort of surface was tested. With two or more ligands on the atom, one search alone can miss a far lower form. "], "members": [{"member": "CH₃", "note": "[surface] + 3 CH₄ → [vacancy] + HfF(CH₃)₃ + 3 HF. This slab ends otherwise than ZrF₄'s of the same face, with two terminal F on the site for one, so their difference isn't the element's.", "r²SCAN+rVV10": 10.2, "HSE06-D3(BJ)": 9.65, "rev-vdW-DF2": 9.4, "RPBE": 8.17, "ωB97M-V": 9.97}, {"member": "Cl", "note": "[surface] + 3 HCl → [vacancy] + HfFCl₃ + 3 HF. This slab ends otherwise than ZrF₄'s of the same face, with two terminal F on the site for one, so their difference isn't the element's.", "r²SCAN+rVV10": 3.52, "HSE06-D3(BJ)": 3.17, "rev-vdW-DF2": 2.98, "RPBE": 1.82, "ωB97M-V": 3.51}, {"member": "C₂H₅", "note": "[surface] + 3 C₂H₆ → [vacancy] + HfF(C₂H₅)₃ + 3 HF. This slab ends otherwise than ZrF₄'s of the same face, with two terminal F on the site for one, so their difference isn't the element's.", "r²SCAN+rVV10": 10.43, "HSE06-D3(BJ)": 9.93, "rev-vdW-DF2": 9.63, "RPBE": 8.64, "ωB97M-V": 10.27}, {"member": "H", "note": "[surface] + 3 H₂ → [vacancy] + HfH₃F + 3 HF. This slab ends otherwise than ZrF₄'s of the same face, with two terminal F on the site for one, so their difference isn't the element's.", "r²SCAN+rVV10": 9.95, "HSE06-D3(BJ)": 9.18, "rev-vdW-DF2": 9.17, "RPBE": 7.64, "ωB97M-V": 9.49}, {"member": "Me₂amd", "note": "[surface] + 3 H(Me₂amd) → [vacancy] + HfF(Me₂amd)₃ + 3 HF. This slab ends otherwise than ZrF₄'s of the same face, with two terminal F on the site for one, so their difference isn't the element's.", "r²SCAN+rVV10": 4.2, "HSE06-D3(BJ)": 3.92, "rev-vdW-DF2": 3.66, "RPBE": 3.55, "ωB97M-V": 4.04}, {"member": "NMe₂", "note": "[surface] + 3 HNMe₂ → [vacancy] + HfF(NMe₂)₃ + 3 HF. This slab ends otherwise than ZrF₄'s of the same face, with two terminal F on the site for one, so their difference isn't the element's.", "r²SCAN+rVV10": 6.41, "HSE06-D3(BJ)": 6.06, "rev-vdW-DF2": 5.65, "RPBE": 4.92, "ωB97M-V": 6.38}, {"member": "OCH₃", "note": "[surface] + 3 CH₃OH → [vacancy] + HfF(OCH₃)₃ + 3 HF. This slab ends otherwise than ZrF₄'s of the same face, with two terminal F on the site for one, so their difference isn't the element's.", "r²SCAN+rVV10": 4.27, "HSE06-D3(BJ)": 3.97, "rev-vdW-DF2": 3.58, "RPBE": 2.64, "ωB97M-V": 4.18}, {"member": "acac", "note": "[surface] + 3 Hacac → [vacancy] + HfF(acac)₃ + 3 HF. This slab ends otherwise than ZrF₄'s of the same face, with two terminal F on the site for one, so their difference isn't the element's.", "HSE06-D3(BJ)": 2.55, "rev-vdW-DF2": 2.36, "RPBE": 2.14, "ωB97M-V": 2.39}, {"member": "hfac", "note": "[surface] + 3 Hhfac → [vacancy] + HfF(hfac)₃ + 3 HF. This slab ends otherwise than ZrF₄'s of the same face, with two terminal F on the site for one, so their difference isn't the element's.", "r²SCAN+rVV10": 2.35, "HSE06-D3(BJ)": 2.33, "rev-vdW-DF2": 2.09, "ωB97M-V": 2.19}]}, {"quantity": "the energy of the whole removal from the bulk crystal, in eV", "methods_and_checks": ["A model of a step in thermal atomic layer etching. Materials and reagents are varied systematically, so this pair needn't be a known or workable etch. Each value is the energy of its equation's right side less the left, so a large positive one is a very unfavourable step. What isn't in square brackets is a gas. Each gas is the one written molecule, though some would condense or form dimers, as those of Al and Ga do strongly. Plane-wave PAW DFT, with no zero-point terms. Learned potentials proposed the structures, r²SCAN+rVV10 converged them, and any other method is a single point on those. RPBE has no dispersion term, so can put a state that dispersion binds, as it does a large adsorbed molecule, far too high. This sort missed our check against the temperatures at which chlorosilanes and TiCl₄ begin to etch fluoride powders, which tests only an order. Over 17 cases, the energy of an atom's whole removal from one flat face in r²SCAN+rVV10 put 28 of 38 like pairs (74%) in the measured order, where the mark was 75% and chance gives 50%. Those cases rest on seven slabs, and no other ligand or sort of surface was tested. With two or more ligands on the atom, one search alone can miss a far lower form. "], "members": [{"member": "CH₃", "note": "[Hf's share of the crystal] + 3 CH₄ → HfF(CH₃)₃ + 3 HF.", "r²SCAN+rVV10": 9.96, "HSE06-D3(BJ)": 9.24, "rev-vdW-DF2": 9.03, "RPBE": 7.5, "ωB97M-V": 9.8}, {"member": "Cl", "note": "[Hf's share of the crystal] + 3 HCl → HfFCl₃ + 3 HF.", "r²SCAN+rVV10": 3.29, "HSE06-D3(BJ)": 2.75, "rev-vdW-DF2": 2.61, "RPBE": 1.14, "ωB97M-V": 3.33}, {"member": "C₂H₅", "note": "[Hf's share of the crystal] + 3 C₂H₆ → HfF(C₂H₅)₃ + 3 HF.", "r²SCAN+rVV10": 10.2, "HSE06-D3(BJ)": 9.52, "rev-vdW-DF2": 9.26, "RPBE": 7.96, "ωB97M-V": 10.09}, {"member": "H", "note": "[Hf's share of the crystal] + 3 H₂ → HfH₃F + 3 HF.", "r²SCAN+rVV10": 9.72, "HSE06-D3(BJ)": 8.77, "rev-vdW-DF2": 8.8, "RPBE": 6.97, "ωB97M-V": 9.31}, {"member": "Me₂amd", "note": "[Hf's share of the crystal] + 3 H(Me₂amd) → HfF(Me₂amd)₃ + 3 HF.", "r²SCAN+rVV10": 3.97, "HSE06-D3(BJ)": 3.51, "rev-vdW-DF2": 3.29, "RPBE": 2.87, "ωB97M-V": 3.86}, {"member": "NMe₂", "note": "[Hf's share of the crystal] + 3 HNMe₂ → HfF(NMe₂)₃ + 3 HF.", "r²SCAN+rVV10": 6.17, "HSE06-D3(BJ)": 5.65, "rev-vdW-DF2": 5.28, "RPBE": 4.24, "ωB97M-V": 6.2}, {"member": "OCH₃", "note": "[Hf's share of the crystal] + 3 CH₃OH → HfF(OCH₃)₃ + 3 HF.", "r²SCAN+rVV10": 4.04, "HSE06-D3(BJ)": 3.56, "rev-vdW-DF2": 3.21, "RPBE": 1.96, "ωB97M-V": 4.01}, {"member": "acac", "note": "[Hf's share of the crystal] + 3 Hacac → HfF(acac)₃ + 3 HF.", "r²SCAN+rVV10": 2.41, "HSE06-D3(BJ)": 2.14, "rev-vdW-DF2": 1.99, "RPBE": 1.46, "ωB97M-V": 2.21}, {"member": "hfac", "note": "[Hf's share of the crystal] + 3 Hhfac → HfF(hfac)₃ + 3 HF.", "r²SCAN+rVV10": 2.12, "HSE06-D3(BJ)": 1.92, "rev-vdW-DF2": 1.72, "RPBE": 1.31, "ωB97M-V": 2.01}], "agreement": {"margin": 0.03, "all methods but RPBE": {"on_each_member's_sign": {"agree": 9, "disagree": 0}, "on_each_pair's_order": {"agree": 35, "disagree": 1}}, "all methods": {"on_each_member's_sign": {"agree": 9, "disagree": 0}, "on_each_pair's_order": {"agree": 33, "disagree": 3}}, "HSE06-D3(BJ) against r²SCAN+rVV10": {"on_each_member's_sign": {"agree": 9, "disagree": 0}, "on_each_pair's_order": {"agree": 36, "disagree": 0}, "mean_difference": -0.536, "mean_absolute_difference_as_percent_of_the_mean_size": 9.3, "mean_absolute_difference_in_changes_between_members_as_percent_of_their_mean_size": 6.9}, "rev-vdW-DF2 against r²SCAN+rVV10": {"on_each_member's_sign": {"agree": 9, "disagree": 0}, "on_each_pair's_order": {"agree": 35, "disagree": 1}, "mean_difference": -0.743, "mean_absolute_difference_as_percent_of_the_mean_size": 12.9, "mean_absolute_difference_in_changes_between_members_as_percent_of_their_mean_size": 6.3}, "ωB97M-V against r²SCAN+rVV10": {"on_each_member's_sign": {"agree": 9, "disagree": 0}, "on_each_pair's_order": {"agree": 36, "disagree": 0}, "mean_difference": -0.118, "mean_absolute_difference_as_percent_of_the_mean_size": 2.3, "mean_absolute_difference_in_changes_between_members_as_percent_of_their_mean_size": 3.9}, "RPBE against r²SCAN+rVV10": {"on_each_member's_sign": {"agree": 9, "disagree": 0}, "on_each_pair's_order": {"agree": 33, "disagree": 3}, "mean_difference": -1.83, "mean_absolute_difference_as_percent_of_the_mean_size": 31.7, "mean_absolute_difference_in_changes_between_members_as_percent_of_their_mean_size": 21.1}}}]}